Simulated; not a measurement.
{"formula": "Y2Mg2Cu3", "space_group": "C2/m", "property": "Bader charges", "method": {"name": "r²SCAN, with Bader's analysis of the density", "program": "our DFT code", "known_error": "In our tests on over 100 crystals, our DFT code's and VASP's mean charges of an element differed by 0.01 e in the median, and by about 0.3 e at most, in perchlorates, where our DFT code's match a calculation with all the electrons."}, "notes": ["Sites are numbered by element in the order of the structure's list, and are given only where an element's atoms differ by 0.05 e or more.", "A Bader charge is not an oxidation state: in a salt it's usually smaller, and in an alloy it also counts how the atoms share the space.", "Our own script averages the atoms' charges, and gives any maximum of the density on a bond between two like atoms of a non-metal or metalloid to those atoms.", "Electrons between the atoms, as in an electride, count as an atom's unless the density has a maximum there."], "values": {"mean_charges_e": {"Y": 1.33, "Mg": 1.4, "Cu": -1.82}, "charges_of_unlike_sites_e": {"Y1": 1.29, "Y2": 1.37, "Mg1": 1.34, "Mg2": 1.45, "Cu1": -1.85, "Cu2": -1.82, "Cu3": -1.79}, "mean_basin_volumes_Å3": {"Y": 20.8, "Mg": 7.7, "Cu": 28.3}}, "structure": {"cell": {"a": 14.318, "b": 4.441, "c": 11.42, "beta": 128.56}, "sites": [["Y", "4i", 0.0551, 0, 0.3909], ["Y", "4i", 0.3022, 0, 0.2291], ["Mg", "4i", 0.3315, 0, 0.7138], ["Mg", "4i", 0.4098, 0, 0.0359], ["Cu", "4i", 0.0556, 0, 0.1326], ["Cu", "4i", 0.1754, 0, 0.913], ["Cu", "4i", 0.2698, 0, 0.4478]], "relaxed_in": "r²SCAN", "starting_structure": "a calculated one from the Alexandria database"}, "ground_state": {"method": "r²SCAN", "program": "our DFT code", "energy_above_hull_meV_per_atom": 95, "magnetic_order": "none"}, "run_times": {"this_property": ["Our DFT code, r²SCAN single point with Bader charges (14 atoms, 375 k-points): 28 s on 16 vCPUs (Intel Xeon)."]}}